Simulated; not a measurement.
{"formula": "Ti4CoZn", "space_group": "P4/mmm", "property": "orbital make-up of the electronic states", "method": {"name": "r²SCAN, with Löwdin's projections of the states", "program": "our DFT code", "known_error": "In our tests on 61 crystals, our DFT code and VASP agreed within 0.05 eV on a centre and 1 point on a share nine times in ten, but another choice of orbitals often changes a share by 10 to 60% of itself, and typically moves a centre by 0.1 eV, or by 0.3 for an early metal's d and 0.7 for a metal's p."}, "notes": ["Our DFT code projects the states on free atoms' orbitals, made orthogonal by Löwdin's method, and our own script averages over energy, so counts and shares are approximate.", "A shell's centre is the mean energy of the middle 80% of its filled states, over all its element's atoms, and its marks are the means around their 10% and 90% points. Its count includes its share of the bonds, so a formally empty shell has one too.", "In our tests against measurement (in arXiv:1505.05245 and arXiv:2007.11150), r²SCAN put the d states of Zn and Cd 1.6 to 3.2 eV too high.", "Energies are from the Fermi level, and states are counted down to −12 eV, or −17 for Ti 3d and Zn 3d. A shell may have gaps between its marks, so its centre is a mean and needn't be a level. Weight in a distant band can pull a mark far out, and the centre too.", "Densities of states are of both spins, and are converged to about 5%, except beside narrow peaks and in dips. Those at the Fermi level are averaged over about 0.1 eV, so beside a steep edge they take in its tail.", "The rest of the states lies in shells that aren't named, such as most elements' outer s, or in no orbital, as between the atoms. Most metals' empty p shells aren't projected on, so their neighbours' counts and shares take in part of that weight.", "The remaining notes are on the crystal's structure and ground state.", "r²SCAN can give a metal moments that are too large, or that the real one lacks, and can choose the wrong order."], "caution": "The crystal's structure or ground state is in some doubt; see the notes after the results.", "structure": {"cell": {"a": 2.988, "c": 10.241}, "sites": [["Ti", "2g", 0, 0, 0.3272], ["Ti", "2h", 0.5, 0.5, 0.1467], ["Co", "1a", 0, 0, 0], ["Zn", "1d", 0.5, 0.5, 0.5]], "relaxed_in": "r²SCAN", "starting_structure": "a calculated one from the Open Quantum Materials Database"}, "values": {"filled_shells": {"Ti 3d": {"electrons_per_atom": 3.0, "centre_eV": -1.43, "lower_mark_eV": -3.4, "upper_mark_eV": -0.4}, "Co 3d": {"electrons_per_atom": 7.8, "centre_eV": -2.42, "lower_mark_eV": -3.6, "upper_mark_eV": -1.2}, "Zn 3d": {"electrons_per_atom": 9.9, "centre_eV": -7.3, "lower_mark_eV": -7.5, "upper_mark_eV": -7.1}}, "states_at_the_fermi_level_per_eV_per_atom": 0.54, "mean_states_per_eV_per_atom_in_ranges_from_the_fermi_level": {"−1.5 to 0 eV": 1.1, "−0.3 to 0 eV": 0.63, "0 to 0.3 eV": 0.64, "0 to 1.5 eV": 1.22}, "shares_at_the_fermi_level_percent": {"Ti 3d": 70, "Co 3d": 6, "the rest": 23}, "states_at_the_fermi_level_per_eV_per_atom_of_its_element": {"Ti 3d": 0.57, "Co 3d": 0.21, "Zn 3d": 0.011}}, "ground_state": {"method": "r²SCAN", "program": "our DFT code", "energy_above_hull_meV_per_atom": 0, "magnetic_order": "antiferromagnetic", "kind_of_order_is_decided_in_this_method": false}, "notes_on_the_results": {"notes": ["Within 1.5 eV of the Fermi level the density of states, per eV and atom and averaged over about 0.1 eV, is highest (2.45) at +1.30 eV. Within 1.5 eV of the Fermi level it is lowest (0.54) at +0.05 eV.", "The remaining notes are on the crystal's structure and ground state.", "The magnetic order is undecided, since the lowest states are too close to rank with confidence."]}, "run_times": {"this_property": ["Our DFT code, r²SCAN single point with density of states (12 atoms, 432 k-points, 1,936-point k-mesh for the density of states, spin-polarised): 38 s on 16 vCPUs (AMD EPYC)."]}}